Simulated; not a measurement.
{"formula": "Y2Rh5ZnGa2", "space_group": "P4/mbm", "property": "plasma frequency and Fermi velocity", "method": {"name": "r²SCAN", "program": "The DFT code and BoltzTraP2 26.3.1", "known_error": "In our tests on 28 metals, its plasma frequencies missed the measured ones by 13% in the median and were mostly too high, most of all in the magnets Fe and FeSn, at 1.7 and 2.6 times the measured."}, "notes": ["BoltzTraP2 interpolated the bands from 450 irreducible k-points. The sums over the Fermi surface are at 300 K, without spin–orbit coupling. The plasma frequency is Drude's, unscreened. All electrons are taken to have one mean free path λ, which isn't calculated. Correlations that make electrons heavier are left out."], "values": {"plasma_frequency_eV": 3.83, "rms_fermi_velocity_1e5_m_per_s": 4.54, "resistivity_times_mean_free_path_1e-16_ohm_m2": 15.9, "lowest_plasma_frequency_eV": 3.16, "highest_plasma_frequency_eV": 4.9, "resistivity_times_mean_free_path_along_best_axis_1e-16_ohm_m2": 9.53, "resistivity_times_mean_free_path_along_worst_axis_1e-16_ohm_m2": 23.9}, "structure": {"cell": {"a": 9.733, "c": 3.466}, "sites": [["Y", "4g", 0.1729, 0.6729, 0], ["Rh", "2c", 0, 0.5, 0.5], ["Rh", "8j", 0.066, 0.2016, 0.5], ["Zn", "2a", 0, 0, 0], ["Ga", "4g", 0.3733, 0.8733, 0]], "relaxed_in": "r²SCAN", "starting_structure": "a calculated one from the Alexandria database"}, "ground_state": {"method": "r²SCAN", "program": "dft", "energy_above_hull_meV_per_atom": 53, "magnetic_order": "none"}, "notes_on_the_results": {"notes": ["The plasma frequency is 3.16 eV in the ab plane and 4.90 along c, with a root mean square of 3.83. On their own k-mesh, these sums have 0.45 states per eV and atom at the Fermi level.", "The resistivity times λ is 23.9 × 10⁻¹⁶ Ω m² in the ab plane and 9.53 along c, with a harmonic mean of 15.9."]}, "run_times": {"this_property": ["r²SCAN single point with band energies, 7 runs (20 atoms, 144 k-points): from 14 s (bands at 36 k-points) to 86 s (bands at 320 k-points) on 16 vCPUs (Intel Xeon), summing to 6.4 min.", "BoltzTraP2, band interpolation and Boltzmann transport, 4 runs (20 atoms): from 4 s (11 bands, 36 irreducible k-points) to 5 s (11 bands, 180 irreducible k-points) on 4 vCPUs (AMD EPYC), summing to 17 s.", "Together these used 1.7 vCPU-hours."]}}